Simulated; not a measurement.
{"formula": "CaNi2Ge2", "space_group": "I4/mmm", "property": "optical response and colour of a metal", "method": {"name": "r²SCAN", "program": "dft", "known_error": "In our tests on 21 metals, its reflectance near 633 nm missed the measured one by 4 percentage points in the median, but by 19 to 28 in copper, TiN and AuAl₂, and in an earlier test by 38 in VN."}, "notes": ["The spectrum is that of independent particles, without local fields or spin–orbit coupling. The free electrons' damping isn't calculated, but taken as 0.1 eV. The transitions between bands are smeared by 0.1 eV, and their lifetimes, which would smooth peaks and dips, are left out.", "A reflectance is a flat surface's at normal incidence, and the colour is that of its mirror reflection in daylight. They and ε are means over polarisations. The film is free-standing and has that mean ε, and the sunlight is AM1.5G. The sphere is far smaller than the wavelength, and a value for a range is a mean over photon energy. The dip is the lowest clear local minimum from 390 to 750 nm, and its place is only rough.", "The lowest plasmon is taken as the first energy at which ε₁ rises through zero with an ε₂ under 2, or under 5 if that zero is sharp. The strongest peak of energy loss can lie far higher. Over 8 eV ε₁ often grazes zero, so the plasmon can be many eV wide, and another zero could have counted. Its energy hasn't been tested against measurement."], "structure": {"cell": {"a": 4.049, "c": 9.97}, "sites": [["Ca", "2a", 0, 0, 0], ["Ni", "4d", 0, 0.5, 0.25], ["Ge", "4e", 0, 0, 0.3681]], "relaxed_in": "r²SCAN", "starting_structure": "a calculated one from the Materials Project"}, "values": {"unscreened_plasma_energy_of_free_electrons_eV": 5.34, "polarisation_of_plasmon_and_onset": "none, as they are those of the mean ε", "lowest_plasmon_eV": 16.06, "interband_onset_eV": null, "reflectance_percent": {"450 nm": 40, "550 nm": 36, "633 nm": 44, "650 nm": 47}, "permittivity_at_633_nm": {"ε1": -1.7, "ε2": 8.4}, "dip_in_reflectance": {"wavelength_nm": 550, "reflectance_percent": 36}, "interband_ε2": {"0.5 eV": 50, "0.75 eV": 29, "1 eV": 16, "1.25 eV": 11, "1.5 eV": 10, "2 eV": 8.0, "3 eV": 11, "5 eV": 6.6}, "plasmonic_quality_−ε1/ε2_at_633_nm": 0.2, "colour_CIELAB": {"L*": 68, "a*": 5, "b*": -3, "C*": 6}, "sunlight_absorbed_by_an_opaque_piece_percent": 41, "daylight_through_a_10_nm_film_percent": 45, "width_of_hyperbolic_range_eV": 0.0, "absorption_of_a_small_sphere_in_water_um2_per_um3": {"400 to 700 nm": 22, "700 to 1350 nm": 8.7}, "mean_interband_ε2_from_800_to_2500_nm": 21}, "ground_state": {"method": "r²SCAN", "program": "dft", "energy_above_hull_meV_per_atom": 0, "magnetic_order": "none"}, "notes_on_the_results": {"notes": ["The free electrons' plasma energy is 5.34 eV (5.4 across c and 5.3 along c). The mean ε₁ first rises through zero at 2.12 eV, but with an ε₂ of 8.3 that is too damped to count as a plasmon. The lowest zero that is sharp, or has little loss, is the plasmon at 16.06 eV.", "Up to 8 eV, the mean ε₂ of the transitions between bands has local peaks of 12 at 3.2 eV and 8.2 at 5.4 eV. It is already over 1 at 0.3 eV, the lowest energy that is looked at, so no onset is given. A clear window, in which it stays under 1 just above the plasmon, is looked for only where the plasmon lies under 5 eV.", "At 633 nm, depending on the polarisation, it reflects 47% across c and 38% along c, a contrast of 8 points by the unrounded values.", "Between 0.5 and 5 eV, a small sphere of it in water absorbs with its most prominent peak at 1.90 eV, where its cross-section for each volume is 27 μm² per μm³ and ε is −2.7 + 4.5i for the polarisation that absorbs most. By 5 eV that cross-section has risen further, to 49. The sphere's plasmon needs ε₁ near −3.5 and a small ε₂.", "From 5.80 eV to 6.34 eV, ε₁ is negative for one polarisation and positive for another, and that is the widest of several such stretches. But to count as hyperbolic it has to be larger in size than ε₂ in both, and no such range is 0.05 eV wide. Within that stretch it comes nearest at 6.27 eV, where ε is 1.1 + 6.8i across c and −1.1 + 6.7i along c."]}, "run_times": {"this_property": ["r²SCAN single point with independent-particle optics (5 atoms, 864 k-points, 41 empty bands): 4.6 min on 4 vCPUs (AMD EPYC)."]}}